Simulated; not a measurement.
{"formula": "Ba2MgAg6In", "space_group": "C2/m", "property": "plasma frequency and Fermi velocity", "method": {"name": "r²SCAN", "program": "The DFT code and BoltzTraP2 26.3.1", "known_error": "In our tests on 28 metals, its plasma frequencies missed the measured ones by 13% in the median and were mostly too high, most of all in the magnets Fe and FeSn, at 1.7 and 2.6 times the measured."}, "notes": ["BoltzTraP2 interpolated the bands from 4505 irreducible k-points. The sums over the Fermi surface are at 300 K, without spin–orbit coupling. The plasma frequency is Drude's, unscreened. All electrons are taken to have one mean free path λ, which isn't calculated. Correlations that make electrons heavier are left out."], "values": {"plasma_frequency_eV": 3.13, "rms_fermi_velocity_1e5_m_per_s": 4.68, "resistivity_times_mean_free_path_1e-16_ohm_m2": 25.2, "lowest_plasma_frequency_eV": 2.48, "highest_plasma_frequency_eV": 3.64, "resistivity_times_mean_free_path_along_best_axis_1e-16_ohm_m2": 19.9, "resistivity_times_mean_free_path_along_worst_axis_1e-16_ohm_m2": 36.2}, "structure": {"cell": {"a": 13.538, "b": 5.889, "c": 9.27, "beta": 132.48}, "sites": [["Ba", "4i", 0.2443, 0, 0.6903], ["Mg", "2a", 0, 0, 0], ["Ag", "4i", 0.2484, 0, 0.0956], ["Ag", "8j", 0.0285, 0.2484, 0.7808], ["In", "2d", 0, 0.5, 0.5]], "relaxed_in": "r²SCAN", "starting_structure": "a calculated one from the Alexandria database"}, "ground_state": {"method": "r²SCAN", "program": "dft", "energy_above_hull_meV_per_atom": 98, "magnetic_order": "none"}, "notes_on_the_results": {"notes": ["The plasma frequency is 3.64 eV at 11° from c, 3.15 along b and 2.48 at 11° from the normal to the bc plane, with a root mean square of 3.13. On their own k-mesh, these sums have 0.47 states per eV and atom at the Fermi level.", "The resistivity times λ is 19.9 × 10⁻¹⁶ Ω m² at 12° from c, 24.2 along b and 36.2 at 12° from the normal to the bc plane, with a harmonic mean of 25.2."]}, "run_times": {"this_property": ["r²SCAN single point with band energies, 13 runs (10 atoms, 180 k-points): from 19 s (bands at 320 k-points) to 64 s (bands at 1,127 k-points) on 16 vCPUs, summing to 8.9 min.", "BoltzTraP2, band interpolation and Boltzmann transport, 4 runs (10 atoms, 5 bands): from 2 s (82 irreducible k-points) to 10 s (1,566 irreducible k-points) on 4 vCPUs (Intel Xeon), summing to 19 s.", "BoltzTraP2, band interpolation and Boltzmann transport (10 atoms, 5 bands, 4,505 irreducible k-points): 40 s on 32 vCPUs (AMD EPYC).", "Together these used 2.7 vCPU-hours."]}}